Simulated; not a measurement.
{"property": "capture of carriers at a defect's level", "host": "wurtzite AlN", "formula": "AlN", "space_group": "P6_3mc", "defect": "Si on a site of Al next to a vacancy of Al", "symbol": "Si_Al–v_Al", "level": "(+1/0)", "series": ["Capture at the levels of Si_Al–v_Al in wurtzite AlN", "Capture at the (+1/0) level of Si_Al in wurtzite AlN, alone and with a neighbouring defect", "Capture at the (+1/0) level of v_Al in wurtzite AlN, alone and with a neighbouring defect"], "method": "Every value is calculated by DFT, and not measured, in our plane-wave PAW DFT code. Each is under its method's name: the screened hybrid HSE06; DD-r²SCAN, which is r²SCAN with a share of 1/ε∞ = 0.236 of unscreened exact exchange; the middle-range hybrid HISS; or plain r²SCAN, whose gap is too narrow. The cell has 160 sites, on r²SCAN's lattice, with one mean-value k-point and smooth cutoffs centred on 480 eV (HSE06 and HISS) and 510 eV (DD-r²SCAN and r²SCAN). Each charge's start came from a search of many sites, shapes and spins in r²SCAN and HSE06, on an earlier build. HSE06 relaxed those starts. To find two states that a downhill path joins, one charge's structure is then given the other charge and relaxed. Each method relaxed both states at those spins, and followed each along the line through the minima, with closed shells kept unpolarised. Lower electronic states were searched for at both minima's structures, and not at the other points. The points take a looser SCF tolerance than the default, which moved a test's energy by under 0.2 meV. Where the carrier leaves its orbital on the defect, the difference of the two curves is extended as a straight line. Levels have Kumagai and Oba's correction (Phys. Rev. B 89, 195205), and count from that method's own band edges. The ions beyond the cell are added, as a second vibration that a point charge displaces, to the relaxation energies, Huang–Rhys factors, light, barriers and cross-sections. Cross-sections follow Alkauskas, Yan and Van de Walle (Phys. Rev. B 90, 075202), on each method's anharmonic curves. All take HSE06's electron–phonon coupling with the bands within 26 meV of the edge, uncorrected for the cell's charge, and a point charge's Sommerfeld factor at HSE06's harmonic mean mass. That analysis is by our own code. There is no spin–orbit coupling, dispersion term, vibrational entropy or narrowing of the gap by vibrations.", "lab_check": {"result": "This kind missed most of the marks that were set before it was compared with measurements. Only its levels passed. The figures are HSE06's, mostly for Si, Ge and GaN, and no gate oxide or silicon nitride was checked.", "levels": "Passed in HSE06 and DD-r²SCAN, and missed in the other two. 55 of 57 were found, and missed by 0.13 eV on average (10% of the gap), and by up to 0.67. DD-r²SCAN's missed by 0.13, HISS's by 0.18 and r²SCAN's by 0.28. Differences within a host missed by 0.14 eV, which is 90% of their mean size, though those over 0.2 eV had the right sign in 93% of pairs. The only three in oxides (Ga₂O₃ and ZnO) were all about 0.4 eV too shallow (34 to 71% of their depth). HSE06's gaps of GaN and AlN are 8% too narrow, and the other hybrids' 5 to 16% too wide. Oxides' gaps may be further off.", "relaxation_energies": "Missed. 20 were too large by 0.17 eV on average (53% of the measured mean), as an offset and not a factor, and the other hybrids' were larger still. In GaN about 0.07 eV of that comes from how the measured ones are defined. Changes within a host were good to 28%, and those over 0.1 eV had the right sign in 96% of pairs. Ten phonon energies were 37% too low, largely as they leave out the ions beyond the cell.", "light": "Missed. All 16 energies were too low, by 0.45 eV on average (17%; DD-r²SCAN's missed by 12% and HISS's by 11%) and by up to 1.3 in ZnO, though changes over 0.2 eV within a host all had the right sign. Ten widths in GaN were within 11% on average, but their order was unreliable.", "cross_sections": "Missed badly. 30 of 44 got a value. The 16 that release under three times their relaxation energy were off by a median factor of 10, and by up to 10⁵. The other 14 were off by a median factor of about 6,000, and by up to 10¹⁰ or more, nearly all too low, as were all 7 at attractive centres.", "barriers": "Missed. The cross-sections' own had a value for only 11, which missed by 0.02 eV on average, or as much as their size. Of the 16 classical barriers on the curves, 8 were under 0.1 eV, and the rest were 0.12 to 2.3 eV. So a high barrier or a small cross-section here doesn't show that the real capture is slow."}, "known_error": "A random sample, of 69 levels of 25 defects, was repeated in HSE06 in a cell about twice as large, at one k-point. In gaps over 2 eV the levels moved by 0.3% of the gap on average, the relaxation energies by 1.5% of their mean and the barriers by 5% of theirs. In narrower gaps those were 1.3%, 7% and 27%, the last mostly in a few cases. Cross-sections typically moved under twofold, but at worst by over 10⁵ (in Ge). By the later, fuller set of those repeats, about one in nine distances between the minima, and one in seven Huang–Rhys factors, moved by 10% or more. Searching 26 crossings in all coordinates changed their barriers by about 20% of their mean, and lowered 5 by over 0.1 eV. In a small cell, VASP's HSE06 repeated 172 sums of the two relaxation energies to 0.3% of their mean in the wider gaps, and to 0.5% in the narrower. In one more it ended in another electronic state, and was 55% higher. A barrier that rests on an extended curve is rough. Searching 61 defects again, with three times the random moves, found a lower state at 7 of their 183 stable charges (4%).", "definitions": "Q is the mass-weighted distance along the straight line from the higher charge's minimum (x = 0) to the lower's (x = 1). A charge's relaxation energy is its energy at the other's structure above its own minimum. Its phonon energy is from the cell's curvature along Q about that minimum, and its Huang–Rhys factor counts the phonons in its relaxation. A barrier on the curves is the least classical energy at which the two states meet, with the carrier at its band's edge. Tunnelling or a crossing off the line can make a real activation energy far lower, and a repulsive centre's field adds to it. Marcus's is (released − λ)²/4λ, for the mean relaxation energy λ, where the two are within twofold. A capture is inverted if it releases more than the final charge's relaxation energy. Light's energies are vertical ones, between the level and that band's edge. They're given where they lie in the gap and both charges keep the carrier on the defect, and don't show that it glows. A width is at half height, for a Gaussian. It takes one vibration along the line for all those in the cell, and so is narrower than they would give wherever soft and stiff ones both take part. A cross-section is for direct capture by many phonons alone, into one final structure, and is the coefficient over √(3kT/m), with the density-of-states mass. It leaves out capture through excited or hydrogen-like states, other vibrations, Auger capture and light, so a real one can be far larger. The carrier is taken to be in its band, though many oxides trap holes by themselves. A host's atom between the sites, with an empty site beside it, has sometimes just swung aside by about 1 Å, with its bonds whole. A small v is a vacancy.", "notes_with_values_in_HSE06_unless_they_name_another_method": ["Some of these results are doubtful; see the notes after them."], "band_gap_eV": {"HSE06": 5.59, "DD-r²SCAN": 6.65, "HISS": 6.62, "r²SCAN": 4.91}, "level_above_valence_band_eV": {"HSE06": 1.34, "DD-r²SCAN": 1.91, "HISS": 1.86, "r²SCAN": 0.77}, "distance_between_the_minima_u½Å": {"HSE06": 1.01, "DD-r²SCAN": 1.06, "HISS": 1.08, "r²SCAN": 0.8}, "longest_move_of_an_atom_Å": {"HSE06": 0.09, "DD-r²SCAN": 0.1, "HISS": 0.1, "r²SCAN": 0.06}, "part_of_each_relaxation_energy_from_ions_beyond_the_cell_eV": 0.2, "states": [{"charge": 1, "net_spin_μB": 3, "structure_in_HSE06": "One Si lies on a 4-fold site of Al, with 4 N at 1.70 to 1.79 Å. A 4-fold site of Al is empty, 3.10 Å from the Si.", "relaxation_energy_eV": {"HSE06": 0.63, "DD-r²SCAN": 0.76, "HISS": 0.84, "r²SCAN": 0.43}, "phonon_energy_meV": {"HSE06": 60, "DD-r²SCAN": 64, "HISS": 67, "r²SCAN": 54}, "Huang_Rhys_factor": {"HSE06": 9.0, "DD-r²SCAN": 10.0, "HISS": 11.0, "r²SCAN": 5.9}}, {"charge": 0, "net_spin_μB": 2, "structure_in_HSE06": "One Si lies on a 4-fold site of Al, with 4 N at 1.69 to 1.80 Å. A 4-fold site of Al is empty, 3.11 Å from the Si.", "relaxation_energy_eV": {"HSE06": 0.52, "DD-r²SCAN": 0.67, "HISS": 0.79, "r²SCAN": 0.43}, "phonon_energy_meV": {"HSE06": 58, "DD-r²SCAN": 66, "HISS": 70, "r²SCAN": 55}, "Huang_Rhys_factor": {"HSE06": 7.4, "DD-r²SCAN": 8.9, "HISS": 10.0, "r²SCAN": 5.9}}], "electron_capture": {"reaction": "Si_Al–v_Al(+1) + e⁻ → Si_Al–v_Al(0)", "centre": "attractive", "energy_released_eV": {"HSE06": 4.26, "DD-r²SCAN": 4.73, "HISS": 4.75, "r²SCAN": 4.14}, "barrier_rests_on_an_extended_curve_in": "HSE06, DD-r²SCAN and HISS", "barrier_on_the_curves_eV": {"HSE06": "over 2.5", "DD-r²SCAN": "over 2.5", "HISS": "over 2.5", "r²SCAN": "over 2.5"}, "Marcus's_barrier_eV": {"HSE06": "over 2.5", "DD-r²SCAN": "over 2.5", "HISS": "over 2.5", "r²SCAN": "over 2.5"}, "emitted_light_eV": {"HSE06": 3.73, "DD-r²SCAN": 4.06, "HISS": 3.96, "r²SCAN": 3.71}, "its_width_at_0_K_eV": {"HSE06": 0.43, "DD-r²SCAN": 0.46, "HISS": 0.51, "r²SCAN": 0.44}, "absorbed_light_that_frees_the_carrier_eV": {"HSE06": 4.89, "DD-r²SCAN": 5.49, "HISS": 5.59, "r²SCAN": 4.57}, "doubts_on_the_cross_section": "In HSE06 the capture releases over three times its relaxation energy, where one vibration gives far too little, and other routes usually take over. An attractive centre often captures much faster through its hydrogen-like states.", "direct_multiphonon_cross_section_at_300_K_cm²": {"HSE06": "under 1e-24", "DD-r²SCAN": "under 1e-24", "HISS": "under 1e-24", "r²SCAN": "under 1e-24"}, "in_HSE06": {"coupling_eV_per_u½Å": 0.0054, "coupling_taken_at": "Si_Al–v_Al(0)", "Sommerfeld_factor_at_300_K": 11.0}}, "hole_capture": {"reaction": "Si_Al–v_Al(0) + h⁺ → Si_Al–v_Al(+1)", "centre": "neutral", "energy_released_eV": {"HSE06": 1.34, "DD-r²SCAN": 1.91, "HISS": 1.86, "r²SCAN": 0.77}, "barrier_rests_on_an_extended_curve_in": "DD-r²SCAN and HISS", "barrier_on_the_curves_eV": {"r²SCAN": 0.07}, "Marcus's_barrier_eV": {"HSE06": 0.25, "DD-r²SCAN": 0.5, "HISS": 0.34, "r²SCAN": 0.07}, "emitted_light_eV": {"HSE06": 0.71, "DD-r²SCAN": 1.16, "HISS": 1.03, "r²SCAN": 0.34}, "its_width_at_0_K_eV": {"HSE06": 0.51, "DD-r²SCAN": 0.56, "HISS": 0.6}, "absorbed_light_that_frees_the_carrier_eV": {"HSE06": 1.86, "DD-r²SCAN": 2.58, "HISS": 2.66, "r²SCAN": 1.19}, "direct_multiphonon_cross_section_at_300_K_cm²": {"HSE06": 4e-17, "DD-r²SCAN": 1.1e-18, "HISS": 5.8e-18, "r²SCAN": 3.3e-16}, "its_range_among_the_hybrids_in_decades": 1.6, "in_HSE06": {"coupling_eV_per_u½Å": 0.02, "coupling_taken_at": "Si_Al–v_Al(+1)", "Sommerfeld_factor_at_300_K": 1.0, "coefficient_at_300_K_cm³_per_s": 3.7e-10, "cross_section_cm²": {"150 K": 4.4e-17, "450 K": 4.8e-17}, "its_activation_energy_near_300_K_eV": 0.01}}, "agreement_between_methods": {"the_level_lies": {"in the gap's lower half": "HSE06, DD-r²SCAN, HISS and r²SCAN"}, "the_lower_barrier_on_the_curves_is": {"the hole's": "HSE06, DD-r²SCAN, HISS and r²SCAN"}, "the_electron's_capture_is": {"inverted": "HSE06, DD-r²SCAN, HISS and r²SCAN"}, "the_hole's_capture_is": {"inverted": "HSE06, DD-r²SCAN, HISS and r²SCAN"}, "range_of_λ_among_the_hybrids_as_percent_of_its_mean": 34}, "atoms_in_HSE06": {"orbital_that_takes_the_carrier": "By Löwdin's projections at x = 0.5 and one k-point, which can make like atoms differ, it has 45% on N6 (mostly p), 12% on N1 (mostly p), 9% on N5 (mostly p) and 8% on N7 (mostly p), and 3% on the half of the atoms that is furthest from the defect.", "bonds_and_near_distances_that_change_most_Å_from_+1_to_0": ["N7–N6 3.480 → 3.404", "Al2–N6 1.885 → 1.813", "N6–N5 3.465 → 3.394", "Al3–N6 1.882 → 1.811", "Al1–N6 1.872 → 1.816", "N1–N5 3.431 → 3.479", "Al4–N9 1.902 → 1.941", "Al1–N4 1.916 → 1.948", "Al1–N8 1.907 → 1.938"], "shortest_distances_between_a_vacancy's_neighbours_Å": ["N–N 3.37 → 3.39 (3.07 in the perfect crystal)", "N–N 3.47 → 3.39 (3.07 in the perfect crystal)", "N–N 3.48 → 3.40 (3.07 in the perfect crystal)", "N–N 3.43 → 3.48 (3.11 in the perfect crystal)", "N–N 3.53 → 3.51 (3.11 in the perfect crystal)", "N–N 3.54 → 3.59 (3.11 in the perfect crystal)"], "columns": "atom | place at x = 0, in Å from the defect's middle | move to x = 1, in Å | moments at x = 0 and 1, in μB | Bader charges likewise", "nearest_atoms": ["Si1 | -1.55 -0.01 0.00 | 0.00 -0.01 -0.01 | 0.01 0.00 | 3.13 3.13", "N1 | -0.21 -0.89 -0.57 | -0.05 -0.03 -0.04 | 0.10 0.01 | -2.33 -2.39", "N2 | -1.57 1.69 -0.56 | 0.00 0.00 0.00 | 0.00 0.00 | -2.46 -2.46", "N3 | -3.05 -0.82 -0.55 | -0.02 0.00 0.00 | 0.01 0.00 | -2.46 -2.46", "N4 | -1.57 0.01 1.79 | 0.01 0.00 -0.01 | 0.00 0.00 | -2.46 -2.46", "N5 | 1.56 2.04 -0.67 | 0.01 0.00 0.01 | 0.73 0.70 | -1.75 -1.78", "N6 | 1.56 0.02 2.14 | 0.02 0.01 -0.07 | 0.70 0.13 | -1.78 -2.32", "N7 | 3.33 -1.01 -0.67 | -0.01 0.01 0.01 | 0.73 0.70 | -1.75 -1.78", "Al1 | -0.04 -0.91 2.46 | 0.08 0.04 -0.03 | 0.03 0.01 | 2.49 2.48", "Al2 | 3.15 -0.92 2.50 | -0.06 0.04 -0.01 | 0.03 0.01 | 2.48 2.48", "Al3 | 1.56 1.86 2.51 | 0.01 -0.07 -0.01 | 0.03 0.01 | 2.48 2.48", "N8 | -0.02 -0.88 4.37 | -0.01 -0.01 0.00 | 0.04 0.01 | -2.46 -2.48", "Al4 | 1.55 0.01 4.97 | 0.01 0.00 -0.06 | 0.01 0.00 | 2.48 2.48", "N9 | 1.55 0.01 6.87 | 0.00 0.00 -0.02 | 0.00 0.00 | -2.48 -2.48"]}, "curves_in_HSE06": {"columns": "x | Q in u½Å | the cell's energy in eV above its own minimum, of Si_Al–v_Al(+1) | of Si_Al–v_Al(0). Brackets mark a point that the curve leaves out, as one charge's electrons are changing their state there or before it, and a dash one that wasn't obtained.", "points": ["-2.49 | -2.52 | 2.590 | (3.627)", "-1.81 | -1.84 | 1.393 | (2.286)", "-1.18 | -1.19 | 0.596 | 1.341", "-0.57 | -0.57 | 0.140 | 0.711", "0.00 | 0.00 | 0.000 | 0.325", "0.25 | 0.25 | 0.027 | 0.196", "0.50 | 0.51 | 0.109 | 0.093", "0.75 | 0.76 | 0.243 | 0.025", "1.00 | 1.01 | 0.429 | 0.000", "1.60 | 1.62 | 1.064 | 0.162", "2.15 | 2.18 | (1.820) | 0.614", "2.71 | 2.75 | – | 1.408", "3.30 | 3.34 | – | 2.607"]}, "host_crystal": {"primitive_cell_Å": ["3.1071 0.0000 0.0000", "-1.5536 2.6908 0.0000", "0.0000 0.0000 4.9789"], "supercell_matrix": [[-4, 0, 0], [1, -2, 2], [2, 5, 0]], "nearest_image_Å": 12.4, "means_over_directions_in_r²SCAN": {"optical_permittivity": 4.24, "static_permittivity": 8.23, "mean_longitudinal_optical_phonon_meV": 113}, "masses_of_one_band_and_valley_in_HSE06": {"electron": {"density_of_states": 0.3, "harmonic_mean": 0.3}, "hole": {"density_of_states": 1.6, "harmonic_mean": 0.64}}}, "notes_on_the_results": {"notes_with_values_in_HSE06_unless_they_name_another_method": ["In the search for starts Si_Al–v_Al(+1) had another spin within 0.1 eV, so its spin is undecided.", "In HSE06 and DD-r²SCAN the carrier moves to other atoms on the way to the conduction band, and the curves follow it. Its first orbital might give a lower barrier."]}, "run_times": ["HSE06 relaxation and search for lower electronic states in our DFT code, 3 runs (159 atoms): 20 to 25 s each on one H100.", "HSE06 in our DFT code: both charges' relaxations, the points of both curves, and the searches for lower electronic states (159 atoms): 136 s on one H100.", "HSE06 relaxation of the perfect supercell, and band edges in the primitive cell, in our DFT code (160 atoms): 16 s on one H200.", "HSE06 electron–phonon couplings with the band edges in our DFT code (159 atoms): 108 s on one H100.", "DD-r²SCAN in our DFT code: both charges' relaxations, the points of both curves, and the searches for lower electronic states (159 atoms): 177 s on one H100.", "DD-r²SCAN relaxation of the perfect supercell, and band edges in the primitive cell, in our DFT code (160 atoms): 17 s on one H200.", "HISS in our DFT code: both charges' relaxations, the points of both curves, and the searches for lower electronic states (159 atoms): 168 s on one H100.", "HISS relaxation of the perfect supercell, and band edges in the primitive cell, in our DFT code (160 atoms): 34 s on one H200.", "r²SCAN in our DFT code: both charges' relaxations, the points of both curves, and the searches for lower electronic states (159 atoms): 791 s on 32 vCPUs (Intel Xeon 6975P-C).", "r²SCAN relaxation of the perfect supercell, and band edges in the primitive cell, in our DFT code (160 atoms): 12 s on one H200."]}